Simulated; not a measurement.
{"formula": "Pt3Sn4", "space_group": "R-3m", "property": "optical response and colour of a metal", "method": {"name": "r²SCAN", "program": "dft", "known_error": "In our tests on 21 metals, its reflectance near 633 nm missed the measured one by 4 percentage points in the median, but by 19 to 28 in copper, TiN and AuAl₂, and in an earlier test by 38 in VN."}, "notes": ["The spectrum is that of independent particles, without local fields or spin–orbit coupling. The free electrons' damping isn't calculated, but taken as 0.1 eV. The transitions between bands are smeared by 0.1 eV, and their lifetimes, which would smooth peaks and dips, are left out.", "A reflectance is a flat surface's at normal incidence, and the colour is that of its mirror reflection in daylight. They and ε are means over polarisations. The film is free-standing and has that mean ε, and the sunlight is AM1.5G. The sphere is far smaller than the wavelength, and a value for a range is a mean over photon energy. The dip is the lowest clear local minimum from 390 to 750 nm, and its place is only rough.", "The lowest plasmon is taken as the first energy at which ε₁ rises through zero with an ε₂ under 2, or under 5 if that zero is sharp. The strongest peak of energy loss can lie far higher. Over 8 eV ε₁ often grazes zero, so the plasmon can be many eV wide, and another zero could have counted. Its energy hasn't been tested against measurement."], "values": {"unscreened_plasma_energy_of_free_electrons_eV": 6.09, "least_unscreened_plasma_energy_over_polarisations_eV": 4.61, "polarisation_of_plasmon_and_onset": "across c", "lowest_plasmon_eV": 14.83, "interband_onset_eV": null, "reflectance_percent": {"450 nm": 57, "550 nm": 53, "633 nm": 56, "650 nm": 56}, "permittivity_at_633_nm": {"ε1": -3.2, "ε2": 18}, "dip_in_reflectance": {"wavelength_nm": 530, "reflectance_percent": 52}, "interband_ε2": {"0.5 eV": 34, "0.75 eV": 36, "1 eV": 30, "1.25 eV": 24, "1.5 eV": 22, "2 eV": 17, "3 eV": 17, "5 eV": 7.6}, "plasmonic_quality_−ε1/ε2_at_633_nm": 0.18, "colour_CIELAB": {"L*": 78, "a*": 3, "b*": -3, "C*": 4}, "sunlight_absorbed_by_an_opaque_piece_percent": 37, "daylight_through_a_10_nm_film_percent": 27, "width_of_hyperbolic_range_eV": 0.0, "absorption_of_a_small_sphere_in_water_um2_per_um3": {"400 to 700 nm": 13, "700 to 1350 nm": 5.6}, "mean_interband_ε2_from_800_to_2500_nm": 30}, "structure": {"cell": {"a": 4.296, "c": 27.932}, "sites": [["Pt", "3a", 0, 0, 0], ["Pt", "6c", 0, 0, 0.0985], ["Sn", "6c", 0, 0, 0.1999], ["Sn", "6c", 0, 0, 0.3799]], "relaxed_in": "r²SCAN", "starting_structure": "a calculated one from the Alexandria database"}, "ground_state": {"method": "r²SCAN", "program": "dft", "energy_above_hull_meV_per_atom": 14, "magnetic_order": "none"}, "notes_on_the_results": {"notes": ["The free electrons' plasma energy is 6.09 eV (6.7 across c and 4.6 along c). The plasmon is given for light polarised across c, where the crystal conducts best. With the transitions between bands, the lowest plasmon lies at 14.83 eV, where that polarisation's ε₁ rises through zero and ε₂, with the free electrons' part, is 0.99.", "For light polarised across c, the ε₂ of the transitions between bands is already over 1 at 0.3 eV, the lowest energy that is looked at, so no onset is given. A clear window, in which it stays under 1 just above the plasmon, is looked for only where the plasmon lies under 5 eV.", "At 633 nm, by axis, ε is −8.4 + 20i across c and 7.2 + 13i along c. Depending on the polarisation, it reflects 63% across c and 41% along c, a contrast of 22 points.", "The absorption of a small sphere of it in water has no strong, clear peak between 0.5 and 5 eV, but rises to 61 μm² per μm³ by 5 eV. The sphere's plasmon needs ε₁ near −3.5 and a small ε₂.", "From 1.56 eV to 3.10 eV, ε₁ is negative for one polarisation and positive for another. But to count as hyperbolic it has to be larger in size than ε₂ in both, and no such range is 0.05 eV wide. Within that stretch it comes nearest at 1.82 eV, where ε is −9.6 + 21i across c and 5.6 + 12i along c."]}, "run_times": {"this_property": ["r²SCAN single point with independent-particle optics (7 atoms, 400 k-points, 58 empty bands): 10 min on 4 vCPUs (AMD EPYC)."]}}